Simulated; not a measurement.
{"formula": "PbYCuSe3", "space_group": "Cmcm", "property": "orbital make-up of the electronic states", "method": {"name": "r²SCAN, with Löwdin's projections of the states", "program": "our DFT code", "known_error": "In our tests on 61 crystals, our DFT code and VASP agreed within 0.05 eV on a centre and 1 point on a share nine times in ten, but another choice of orbitals often changes a share by 10 to 60% of itself, and typically moves a centre by 0.1 eV, or by 0.3 for an early metal's d and 0.7 for a metal's p."}, "notes": ["Our DFT code projects the states on free atoms' orbitals, made orthogonal by Löwdin's method, and our own script averages over energy, so counts and shares are approximate.", "A shell's centre is the mean energy of the middle 80% of its filled states, over all its element's atoms, and its marks are the means around their 10% and 90% points. Its count includes its share of the bonds, so a formally empty shell has one too.", "Energies are from the valence-band top, and states are counted down to −12 eV, or −17 for Pb 6s, Pb 6p, Y 4d and Se 4p. A shell may have gaps between its marks, so its centre is a mean and needn't be a level. Weight in a distant band can pull a mark far out, and the centre too.", "The shares of the highest filled and the lowest empty state are means over any states that are degenerate with them. Those within 0.3 eV can differ, since a flatter band nearby can outweigh that state.", "The rest of the states lies in shells that aren't named, such as most elements' outer s, or in no orbital, as between the atoms. Most metals' empty p shells aren't projected on, so their neighbours' counts and shares take in part of that weight.", "The d shell of Y is wide enough to take in part of the neighbours' states, so its weight in the filled states can be too high.", "These states are calculated without spin–orbit coupling, which would split Pb 6p and Se 4p.", "The remaining notes are on the crystal's structure and ground state.", "r²SCAN puts Cu's and Ag's filled d levels too high, so such a compound's gap is typically 0.6 to 1.1 eV too narrow, and can close.", "With spin–orbit coupling a gap in r²SCAN is usually too narrow, so it needn't be nearer the real one than the gap without."], "structure": {"cell": {"a": 4.054, "b": 13.547, "c": 10.615}, "sites": [["Pb", "4c", 0, 0.2425, 0.25], ["Y", "4a", 0, 0, 0], ["Cu", "4c", 0, 0.5301, 0.25], ["Se", "4c", 0, 0.9211, 0.25], ["Se", "8f", 0, 0.3603, 0.5674]], "relaxed_in": "r²SCAN", "starting_structure": "a calculated one, made by putting other elements into a structure from the Materials Project or the Crystallography Open Database and relaxing it with the learned potential PET-OMat"}, "values": {"filled_shells": {"Pb 6s": {"electrons_per_atom": 2.0, "centre_eV": -7.8, "lower_mark_eV": -9.2, "upper_mark_eV": -2.5}, "Pb 6p": {"electrons_per_atom": 1.5, "centre_eV": null, "lower_mark_eV": null, "upper_mark_eV": -1.4}, "Y 4d": {"electrons_per_atom": 1.9, "centre_eV": null, "lower_mark_eV": null, "upper_mark_eV": -0.9}, "Cu 3d": {"electrons_per_atom": 9.7, "centre_eV": -1.87, "lower_mark_eV": -3.2, "upper_mark_eV": -0.7}, "Se 4p": {"electrons_per_atom": 4.7, "centre_eV": -2.72, "lower_mark_eV": -4.5, "upper_mark_eV": -0.7}}, "shares_within_0.3_eV_of_the_valence_band_top_percent": {"Se 4p": 56, "Cu 3d": 35, "Y 4d": 3, "Pb 6p": 2, "Pb 6s": 2, "the rest": 2}, "shares_within_0.3_eV_of_the_conduction_band_bottom_percent": {"Pb 6p": 44, "Y 4d": 31, "Se 4p": 11, "Cu 3d": 3, "the rest": 11}, "shares_of_the_highest_filled_state_percent": {"Se 4p": 62, "Cu 3d": 37, "the rest": 1}, "shares_of_the_lowest_empty_state_percent": {"Pb 6p": 46, "Y 4d": 29, "Se 4p": 9, "Cu 3d": 3, "the rest": 12}}, "ground_state": {"method": "r²SCAN", "program": "our DFT code", "energy_above_hull_meV_per_atom": 0, "magnetic_order": "none"}, "notes_on_the_results": {"notes": ["Part of Pb 6p lies far down, among the s bands, which pull its lower mark down to −12.3 eV, and can pull its centre too, which comes out at −4.31 eV, so neither is given as a value.", "Part of Y 4d lies far down, among the s bands, which pull its lower mark down to −11.5 eV, and can pull its centre too, which comes out at −3.48 eV, so neither is given as a value."]}, "run_times": {"this_property": ["Our DFT code, r²SCAN single point with density of states (12 atoms, 147 k-points, 1,176-point k-mesh for the density of states): 25 s on 16 vCPUs (AMD EPYC)."]}}